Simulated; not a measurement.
{"material": "amorphous SiO₂/largely crystalline HfO₂ with an oxide layer of 75% Pr and 25% Sc", "family": "dipole layers between amorphous silica and largely crystalline hafnia", "design": {"dopant": "Pr", "codopant": "Sc", "share": 25}, "added_cations_1e14_per_cm2": {"Pr": 5.44, "Sc": 1.81}, "method": "Learned potentials made this structure. NEP89 quenched the two films, and PET-MAD relaxed them, and then, with every mass set to 25 u, melted the middle of the stack at 5000 K, held it at 3200 K for 4.5 ps, cooled it to 1400 K in 9 ps and then to 100 K, and relaxed it. r²SCAN in our DFT code at 500 eV (PAW, Γ point, dipole correction) then relaxed it for up to 12 steps, towards 0.12 eV/Å. Atoms tagged 0 stayed where the potentials put them, and those tagged 2 moved as one body. The undoped stacks' and crystalline oxides' values were calculated beforehand in our DFT code, with the same PAW files. A threshold shift is the vacuum step of a blank, which is the same stack with a layer of HfO₂, less this stack's. The learned potential is poor for open 4f shells, so it melted La in place of Pr, and only the DFT relaxation tells the two apart. There Pr is trivalent, with its 4f electrons held in the core, so their levels are left out of the gap.", "check_against_measurements": "This method missed its check: for six elements, differences between mean shifts were 0.32 V off, where 0.25 was allowed and predicting no change gives 0.44. That supports a large change's direction, and not its size. The other quantities are unchecked. No measured shift was compared for Pr. Measured with Sc alone, in other stacks: −0.05 V for a whole film of its oxide, with fixed charge taken out (Adachi et al., ECS Transactions 11(4), 157, 2007).", "limits": "There is no silicon channel, gate metal or fixed charge, and the layer was put at the interface by hand. The potentials have no explicit long-range electrostatics. PET-MAD's energies favour large dipoles more than r²SCAN's do, so it probably exaggerates differences between layers. The slab's free faces can set its gap. The melt's height is fixed by an assumed volume for each oxide, which the added thickness mostly repeats.", "note": "This is one small glass. Its step scatters from glass to glass by 0.6 to 1.2 V, depending on the layer, so only the mean of many is a prediction. A state's shares are as our DFT code divides it among the atoms, and another division would give other shares.", "caution": "Some of these results are doubtful; see the notes after them.", "zero_of_the_shifts": "The blank only adds HfO₂ to HfO₂, which should shift nothing, yet its vacuum step lies 0.26 ± 0.05 V from that of the stack with no layer, for an unknown cause. So the zero of these shifts is unsure by about that much, and those from the blank were mostly more negative than the measured ones.", "threshold_shift_of_all_cells_V": {"mean": -0.651, "standard_error": 0.072, "cells": 128, "mean_from_the_stack_with_no_layer": -0.387}, "r2SCAN": {"vacuum_step_hafnia_less_silica_eV": -1.262, "slab_gap_eV": 4.016, "highest_filled_state_shares": {"Si": 0.01, "O": 0.94, "Hf": 0.01, "Pr": 0.05, "Sc": 0.0}, "lowest_empty_state_shares": {"Si": 0.0, "O": 0.39, "Hf": 0.61, "Pr": 0.0, "Sc": 0.0}, "threshold_shift_V": -0.604, "largest_force_left_eV_per_angstrom": 0.077, "dopants": {"Pr": {"effective_coordination_number": 5.85, "oxygen_bond_angstrom": 2.443, "share_of_its_oxygens_on_Si": 0.27, "share_of_its_oxygens_on_Hf": 0.62}, "Sc": {"effective_coordination_number": 5.42, "oxygen_bond_angstrom": 2.107, "share_of_its_oxygens_on_Si": 0.33, "share_of_its_oxygens_on_Hf": 0.5}}, "Si_O_Si_bridges": 45, "oxygens_on_one_Si": 6, "O_O_bonds": 0}, "structure_from_the_learned_potentials": {"cell_angstrom": [10.5, 10.5, 29.0], "elements": "Si O O O O Si O Si O O O O O O O O Si O O O O Si Si O Si Si Si Si O O O O O O O O O Si O O O Si Si O O O Si O Si Si Si Si O O Si O O O O O O O Si Si O O Si Si O Si O O O O O O O Hf O O O O O O Hf Hf Hf Hf Hf Hf Hf O O Hf Hf Hf Hf Hf Hf Hf Hf Hf Hf O O O O O Hf O O O Hf O O Hf O O O O O O O O O O O O O Hf O O Hf O O O O O Hf O O O O O O Pr Pr O Pr O O O O O Pr Sc Pr O Sc O O O Pr O", "tags": "00000110011001011111111110001000100000011011111001110100100101001111111022111212111212111222212111111221221221112122111222122212221122221112211211111111111111111111", "positions_angstrom": [[9.438, 1.567, 7.194], [3.667, 6.087, 7.354], [10.252, 8.343, 5.574], [7.912, 2.169, 7.347], [0.241, 3.894, 8.475], [1.39, 6.891, 11.689], [3.736, 6.029, 18.327], [0.986, 3.529, 7.102], [6.335, 0.138, 7.109], [7.053, 5.665, 11.28], [6.327, 0.268, 11.22], [3.45, 8.221, 8.877], [4.907, 9.695, 5.217], [1.537, 2.142, 10.612], [9.073, 8.654, 8.073], [2.952, 3.844, 12.136], [2.937, 5.003, 13.272], [6.489, 2.87, 11.305], [1.552, 5.904, 13.008], [0.555, 8.191, 12.41], [6.543, 10.035, 13.796], [6.317, 6.874, 10.529], [7.011, 2.678, 12.837], [0.963, 5.956, 10.414], [10.291, 5.076, 9.618], [6.342, 1.71, 7.464], [2.511, 9.424, 8.287], [1.383, 8.343, 5.777], [2.848, 7.522, 11.425], [2.467, 2.821, 7.224], [5.47, 8.047, 7.157], [5.261, 2.635, 6.648], [7.829, 4.049, 13.164], [9.355, 0.16, 6.414], [1.267, 4.969, 6.428], [10.402, 2.577, 6.338], [9.43, 6.233, 8.814], [3.481, 10.419, 5.629], [10.253, 1.352, 8.588], [1.801, 10.323, 9.389], [5.356, 6.421, 9.301], [2.72, 5.62, 6.107], [4.127, 7.613, 12.45], [9.375, 4.542, 10.882], [5.956, 1.794, 9.01], [5.476, 7.763, 11.575], [2.834, 2.272, 11.653], [7.583, 8.795, 5.828], [6.082, 9.27, 6.293], [5.716, 1.659, 10.57], [7.352, 10.468, 12.481], [8.926, 7.672, 9.27], [2.229, 6.995, 5.343], [10.491, 0.178, 11.16], [9.071, 9.065, 6.485], [2.196, 9.582, 5.058], [8.657, 7.479, 16.286], [1.453, 8.596, 7.383], [3.56, 4.339, 5.441], [7.455, 7.806, 9.87], [3.37, 10.364, 7.269], [10.0, 8.261, 10.286], [4.518, 7.212, 8.166], [3.714, 2.834, 6.128], [10.21, 9.488, 14.947], [0.083, 3.388, 18.44], [10.004, 9.182, 11.581], [8.402, 5.193, 12.084], [2.759, 1.355, 12.965], [0.722, 0.93, 9.878], [4.128, 1.797, 10.799], [3.457, 1.497, 5.198], [0.236, 9.724, 21.915], [3.74, 1.95, 22.123], [2.188, 7.09, 16.428], [9.481, 4.914, 15.549], [5.568, 0.518, 19.696], [7.239, 0.477, 23.504], [8.939, 0.453, 20.349], [7.235, 9.723, 21.917], [1.97, 8.802, 20.165], [5.569, 5.81, 20.012], [2.057, 3.255, 20.184], [5.487, 6.884, 23.935], [7.29, 4.573, 19.691], [3.738, 0.476, 23.502], [9.76, 3.303, 16.539], [7.248, 9.919, 19.754], [1.881, 7.261, 18.455], [1.987, 8.315, 22.4], [8.988, 3.068, 22.419], [8.986, 4.442, 23.888], [1.988, 1.627, 23.939], [8.949, 7.244, 18.362], [5.487, 8.314, 22.399], [0.087, 9.76, 19.827], [3.918, 5.094, 16.461], [1.882, 2.251, 18.251], [5.559, 7.192, 18.563], [3.78, 4.6, 19.821], [3.905, 9.886, 19.788], [7.236, 5.734, 23.514], [3.736, 5.734, 23.513], [5.516, 8.516, 20.257], [8.986, 6.883, 23.934], [5.486, 9.688, 23.866], [3.838, 8.536, 18.286], [1.985, 4.442, 23.888], [5.488, 3.066, 22.42], [7.707, 0.635, 18.099], [5.505, 3.338, 20.063], [0.414, 0.863, 18.705], [0.237, 5.733, 23.512], [5.545, 0.342, 16.067], [3.735, 4.474, 21.934], [0.238, 0.477, 23.502], [9.167, 1.657, 15.69], [7.16, 8.533, 18.229], [0.184, 8.546, 18.208], [0.236, 4.475, 21.933], [5.487, 4.442, 23.888], [7.238, 4.476, 21.933], [3.214, 0.816, 18.579], [0.237, 1.952, 22.124], [8.99, 9.687, 23.867], [1.986, 6.883, 23.933], [5.562, 4.087, 16.28], [3.737, 7.198, 22.118], [0.236, 7.197, 22.116], [8.987, 8.313, 22.4], [8.92, 3.338, 20.382], [0.204, 6.06, 18.16], [1.989, 3.066, 22.419], [8.988, 1.626, 23.941], [7.237, 7.197, 22.116], [7.239, 1.952, 22.125], [3.476, 3.592, 17.927], [8.962, 8.46, 20.155], [0.197, 4.81, 19.855], [5.49, 1.627, 23.942], [1.988, 9.689, 23.868], [1.956, 5.875, 20.019], [7.958, 3.371, 17.945], [3.732, 9.722, 21.914], [5.764, 2.331, 13.784], [8.03, 10.06, 15.896], [0.018, 7.169, 14.882], [8.932, 5.832, 19.947], [7.248, 5.586, 15.566], [3.994, 8.77, 13.539], [8.076, 1.416, 12.804], [5.209, 6.775, 16.372], [2.928, 4.536, 14.801], [1.176, 2.532, 16.351], [5.626, 1.968, 17.698], [9.089, 1.874, 19.016], [0.96, 0.884, 14.58], [7.228, 5.956, 18.074], [4.7, 0.679, 14.185], [8.546, 9.38, 12.234], [9.012, 6.307, 13.046], [4.163, 6.095, 13.135], [3.813, 8.776, 15.889], [2.963, 0.269, 15.332]]}, "structure_after_r2SCAN": {"cell_angstrom": [10.5, 10.5, 29.0], "elements": "Si O O O O Si O Si O O O O O O O O Si O O O O Si Si O Si Si Si Si O O O O O O O O O Si O O O Si Si O O O Si O Si Si Si Si O O Si O O O O O O O Si Si O O Si Si O Si O O O O O O O Hf O O O O O O Hf Hf Hf Hf Hf Hf Hf O O Hf Hf Hf Hf Hf Hf Hf Hf Hf Hf O O O O O Hf O O O Hf O O Hf O O O O O O O O O O O O O Hf O O Hf O O O O O Hf O O O O O O Pr Pr O Pr O O O O O Pr Sc Pr O Sc O O O Pr O", "tags": "00000110011001011111111110001000100000011011111001110100100101001111111022111212111212111222212111111221221221112122111222122212221122221112211211111111111111111111", "positions_angstrom": [[9.438, 1.567, 7.194], [3.667, 6.087, 7.354], [10.252, 8.343, 5.574], [7.912, 2.169, 7.347], [0.241, 3.894, 8.475], [1.388, 6.81, 11.651], [3.547, 5.637, 18.118], [0.986, 3.529, 7.102], [6.335, 0.138, 7.109], [7.003, 5.538, 11.19], [6.282, 0.142, 11.106], [3.45, 8.221, 8.877], [4.907, 9.695, 5.217], [1.48, 2.138, 10.566], [9.073, 8.654, 8.073], [2.997, 3.758, 11.993], [2.924, 4.875, 13.156], [6.332, 2.77, 11.281], [1.542, 5.789, 12.944], [0.532, 8.071, 12.383], [6.54, 9.842, 13.664], [6.328, 6.809, 10.496], [6.88, 2.513, 12.788], [0.944, 5.89, 10.387], [10.259, 5.043, 9.602], [6.342, 1.71, 7.464], [2.511, 9.424, 8.287], [1.383, 8.343, 5.777], [2.848, 7.434, 11.39], [2.467, 2.821, 7.224], [5.47, 8.047, 7.157], [5.261, 2.635, 6.648], [7.678, 3.914, 13.101], [9.355, 0.16, 6.414], [1.267, 4.969, 6.428], [10.402, 2.577, 6.338], [9.43, 6.233, 8.814], [3.481, 10.419, 5.629], [10.253, 1.352, 8.588], [1.787, 10.306, 9.386], [5.36, 6.398, 9.27], [2.72, 5.62, 6.107], [4.13, 7.504, 12.404], [9.335, 4.454, 10.838], [5.901, 1.77, 8.984], [5.495, 7.67, 11.567], [2.783, 2.175, 11.594], [7.583, 8.795, 5.828], [6.082, 9.27, 6.293], [5.625, 1.54, 10.523], [7.315, 10.346, 12.363], [8.94, 7.667, 9.265], [2.229, 6.995, 5.343], [10.517, 0.124, 11.185], [9.071, 9.065, 6.485], [2.196, 9.582, 5.058], [8.47, 7.192, 16.102], [1.453, 8.596, 7.383], [3.56, 4.339, 5.441], [7.478, 7.763, 9.891], [3.37, 10.364, 7.269], [10.066, 8.248, 10.227], [4.518, 7.212, 8.166], [3.714, 2.834, 6.128], [10.084, 9.22, 14.776], [-0.068, 2.978, 18.259], [10.021, 9.111, 11.557], [8.316, 5.044, 12.023], [2.622, 1.261, 12.891], [0.697, 0.898, 9.877], [4.035, 1.595, 10.74], [3.457, 1.497, 5.198], [0.085, 9.257, 21.704], [3.589, 1.483, 21.912], [1.942, 6.887, 16.24], [9.318, 4.609, 15.445], [5.426, 0.095, 19.509], [7.088, 0.011, 23.293], [8.799, 0.025, 20.154], [7.083, 9.257, 21.706], [1.813, 8.363, 19.948], [5.404, 5.376, 19.777], [1.92, 2.812, 19.967], [5.335, 6.418, 23.724], [7.138, 4.137, 19.478], [3.587, 0.009, 23.292], [9.578, 2.968, 16.381], [7.098, 9.499, 19.561], [1.713, 6.867, 18.273], [1.836, 7.848, 22.189], [8.836, 2.601, 22.208], [8.834, 3.975, 23.678], [1.837, 1.161, 23.728], [8.781, 6.837, 18.186], [5.336, 7.848, 22.188], [-0.064, 9.341, 19.625], [3.88, 4.685, 16.297], [1.753, 1.853, 18.043], [5.41, 6.791, 18.357], [3.623, 4.184, 19.612], [3.762, 9.486, 19.6], [7.085, 5.267, 23.303], [3.585, 5.268, 23.302], [5.36, 8.088, 20.064], [8.835, 6.416, 23.724], [5.334, 9.222, 23.655], [3.706, 8.141, 18.116], [1.834, 3.975, 23.677], [5.337, 2.6, 22.209], [7.566, 0.22, 17.914], [5.356, 2.9, 19.861], [0.311, 0.46, 18.546], [0.085, 5.267, 23.302], [5.376, -0.108, 15.928], [3.584, 4.008, 21.723], [0.087, 0.011, 23.292], [8.992, 1.33, 15.54], [6.997, 8.124, 18.051], [-0.008, 8.155, 18.007], [0.085, 4.009, 21.722], [5.336, 3.976, 23.677], [7.086, 4.009, 21.722], [3.082, 0.414, 18.386], [0.086, 1.486, 21.913], [8.839, 9.22, 23.656], [1.835, 6.417, 23.722], [5.522, 3.731, 16.133], [3.586, 6.731, 21.907], [0.085, 6.73, 21.905], [8.836, 7.846, 22.189], [8.775, 2.903, 20.184], [0.048, 5.663, 17.984], [1.838, 2.6, 22.208], [8.837, 1.16, 23.73], [7.086, 6.73, 21.906], [7.088, 1.485, 21.914], [3.38, 3.17, 17.723], [8.806, 8.025, 19.964], [0.034, 4.394, 19.667], [5.339, 1.16, 23.731], [1.837, 9.222, 23.657], [1.805, 5.442, 19.832], [7.776, 2.939, 17.802], [3.581, 9.256, 21.704], [5.662, 2.063, 13.721], [7.894, 9.699, 15.729], [-0.098, 6.926, 14.792], [8.764, 5.404, 19.752], [7.125, 5.352, 15.338], [4.013, 8.677, 13.478], [8.002, 1.31, 12.672], [5.054, 6.441, 16.191], [2.873, 4.291, 14.636], [1.01, 2.228, 16.161], [5.517, 1.57, 17.556], [8.961, 1.444, 18.814], [0.819, 0.634, 14.418], [7.092, 5.553, 17.86], [4.573, 0.358, 14.082], [8.527, 9.286, 12.105], [8.902, 6.146, 13.008], [4.147, 5.982, 13.084], [3.622, 8.497, 15.806], [2.811, 0.011, 15.21]]}, "notes_on_the_results": {"known_limit": "Where our DFT code holds a lanthanide's 4f shell in the core, it uses pslibrary's PAW files with an added f projector. That projector was set by agreement with VASP, so a repeat in VASP isn't wholly independent. "}, "run_times": ["melt and quench of 2 cells with the learned potential PET-MAD, 64 runs (164 atoms): 2,229 to 6,141 s each on 4 vCPUs (AMD EPYC, Intel Xeon).", "r²SCAN relaxation in our DFT code, 128 runs (164 atoms): 141 to 1,591 s each on 16 vCPUs (AMD EPYC, Intel Xeon).", "HSE06 single point in our DFT code, 4 runs (164 atoms): 401 to 1,098 s each on 16 vCPUs (AMD EPYC, Intel Xeon)."]}